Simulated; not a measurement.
{"formula": "LiMoO2(PO4)", "space_group": "P2_1/c", "property": "refractive index and optical absorption", "method": {"name": "r²SCAN by independent particles, moved to HSE06's gap, without excitons, local fields, phonons or spin–orbit coupling", "program": "dft", "known_error": "In our tests on 54 crystals with direct gaps over 1.2 eV, it missed the refractive index measured below the gap by 3% on average, while Abbe numbers were about a quarter too high, and absorption near the edge was often only half the measured."}, "notes": ["The onsets share the error of HSE06's gap. In our tests on 35 oxides of early transition metals to which it gave over 4 eV, HSE06's gap was always wider than the measured one, mostly an edge of absorption, by 1.0 eV on average.", "The remaining notes are on the crystal's structure and ground state.", "In a wide-gap oxide of Ti, V, Nb, Ta, Mo or W, the gap in r²SCAN is typically 0 to 15% below the measured edge of absorption, by our tests."], "values": {"refractive_index_at_long_wavelengths": 1.87, "electronic_permittivity": 3.48, "refractive_index_at_589_nm": 1.91, "refractive_index_at_589_nm_by_polarisation": {"at 20° from a": 1.85, "along b": 1.9, "at 24° from c": 1.99}, "birefringence_at_long_wavelengths": 0.13, "birefringence_at_589_nm": 0.139, "abbe_number": 27, "onset_of_direct_absorption_at_1_per_μm_eV": 4.44, "onset_above_band_gap_eV": 0.11, "onset_of_direct_absorption_at_10_per_μm_eV": 4.94, "direct_absorption_at_589_nm_per_μm": 0, "efficiency_of_an_ideal_solar_cell_0.5_μm_thick_by_direct_absorption_percent": 0.0}, "structure": {"cell": {"a": 6.343, "b": 7.617, "c": 9.323, "beta": 94.7}, "sites": [["Li", "4e", 0.0489, 0.1747, 0.4591], ["Mo", "4e", 0.2379, 0.0339, 0.8037], ["P", "4e", 0.253, 0.047, 0.1645], ["O", "4e", 0.0717, 0.5882, 0.6569], ["O", "4e", 0.159, 0.0048, 0.6231], ["O", "4e", 0.2256, 0.1801, 0.2837], ["O", "4e", 0.2279, 0.6695, 0.3738], ["O", "4e", 0.2648, 0.1404, 0.0202], ["O", "4e", 0.4602, 0.5595, 0.7007]], "relaxed_in": "r²SCAN", "starting_structure": "a measured one from the Crystallography Open Database"}, "ground_state": {"method": "r²SCAN", "program": "dft", "energy_above_hull_meV_per_atom": 0, "magnetic_order": "none"}, "notes_on_the_results": {"notes": ["Every transition is moved up by 1.22 eV, which makes the least direct gap 4.40 eV, as in HSE06. The band gap in HSE06 is 4.33 eV, and without phonons nothing is absorbed between the two.", "The transition across r²SCAN's least direct gap, at Γ, is weak: its Kane energy 2|p|²/m is 0.05 eV, as a mean over polarisations. The first transition at that point whose mean Kane energy is 1 eV or more lies 1.73 eV higher.", "Some polarisation reaches 1 per μm at 4.40 eV, and at 4.51 eV all of them do, a spread of 0.11 eV. The first polarisation lies at 33° from c and the last at 45° from c, 78° apart.", "Up to 11 eV, the mean ε₂, smoothed by 0.1 eV, has peaks of 5.6 at 6.4 eV, 2.4 at 8.4 eV and 3.5 at 9.8 eV."]}, "run_times": {"this_property": ["HSE06 single point with band energies (36 atoms, 12 k-points, bands at 7 k-points): 39 s on 16 vCPUs (AMD EPYC).", "r²SCAN single point with independent-particle optics, 2 runs (36 atoms, 36 k-points): 20 s (1 k-point for the optics, 75 empty bands) and 5.4 min (120 empty bands, k·p interpolation between the k-points) on 16 vCPUs (AMD EPYC).", "Together these used 1.7 vCPU-hours."]}}